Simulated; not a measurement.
{"formula": "CeMg3", "space_group": "Fm-3m", "property": "shifts of the vibrations at Γ with pressure", "method": {"name": "harmonic modes at Γ, from force constants by displacements in r²SCAN, in cells with 2% less and more volume, with the shape and atoms relaxed, in the same magnetic order", "program": "The DFT code, with our own scripts for the modes and their slopes", "known_error": "In our only test on a metal, Sb, the slope was nearly twice the measured one, while in 14 insulators without moments, half of 62 measured slopes, all under 10 cm⁻¹ per GPa, were met within 0.4."}, "notes": ["A Grüneisen parameter is −d ln ν/d ln V, and a slope is that times the frequency over the bulk modulus, both at zero pressure and 0 K.", "In our tests on 20 non-magnetic metals in r²SCAN, 1.5 times the k-points along each axis changed the highest line's Grüneisen parameter by 3% or less in 18, and by 10 and 14% in the other two.", "The magnetic order lowers the symmetry, and so splits some lines. Their means are given.", "In our tests, two codes' Grüneisen parameters differed by up to 0.15 for lines above 170 cm⁻¹, and mostly by up to 0.4 for those from 90 to 150, and none under 90 was compared.", "The k-points can move a metal's low modes far: in our tests a denser mesh raised one by half in one metal, and made a large imaginary one real in another.", "The remaining notes are on the crystal's structure and ground state.", "r²SCAN leaves the 4f electron of trivalent Ce at the Fermi level, which can make an insulator a metal. A partly filled 4f shell has several states in r²SCAN, and a calculation can end in one that is up to 0.1 eV per atom above the lowest.", "r²SCAN can give a metal moments that are too large, or that the real one lacks, and can choose the wrong order."], "caution": "Some of these results are doubtful; see the notes after them.", "structure": {"cell": {"a": 7.428}, "sites": [["Ce", "4a", 0, 0, 0], ["Mg", "4b", 0.5, 0.5, 0.5], ["Mg", "8c", 0.25, 0.25, 0.25]], "relaxed_in": "r²SCAN", "starting_structure": "a measured one from the Crystallography Open Database"}, "values": {"highest_mode_slope_cm-1_per_GPa": 7.7, "highest_mode_gruneisen_parameter": 1.21, "least_gruneisen_parameter_of_modes_from_50_cm-1": 1.21, "modes": [{"frequency_cm-1": 173, "symmetry": "T1u", "allowed_in": "infrared", "gruneisen_parameter": 1.48, "slope_cm-1_per_GPa": 6.9, "kinetic_energy_and_motion": "Mg 74%, Ce 26%"}, {"frequency_cm-1": 194, "symmetry": "T2g", "allowed_in": "Raman", "gruneisen_parameter": 1.35, "slope_cm-1_per_GPa": 7.1, "kinetic_energy_and_motion": "Mg 100%"}, {"frequency_cm-1": 236, "symmetry": "T1u", "allowed_in": "infrared", "gruneisen_parameter": 1.21, "slope_cm-1_per_GPa": 7.7, "kinetic_energy_and_motion": "Mg 92%"}], "bulk_modulus_GPa": 37}, "ground_state": {"method": "r²SCAN", "program": "dft", "energy_above_hull_meV_per_atom": 0, "magnetic_order": "antiferromagnetic", "kind_of_order_is_decided_in_this_method": false}, "notes_on_the_results": {"notes": ["If it's really a metal, free electrons largely hide the infrared lines.", "Its harmonic spectrum, by frozen waves, isn't settled, since shifts of the atoms by about 0.003 Å changed the energy or the moments by more than harmonic forces allow. So its stability isn't known, and the same may have spoilt the numbers here.", "The remaining notes are on the crystal's structure and ground state.", "Learned potentials relaxed some other structures of this formula and put them higher, and DFT didn't calculate them, so one may still be lower.", "The magnetic order is undecided, since the states that were compared may fill their orbitals differently."]}, "run_times": {"this_property": ["r²SCAN relaxation in a fixed cell, 5 runs (8 atoms, 490 k-points, spin-polarised, 1 step): 22 to 30 s each on 16 vCPUs (AMD EPYC), summing to 2.1 min.", "r²SCAN finite-difference Γ-point phonons with their ground state, 3 runs (8 atoms, 490 k-points, spin-polarised): 5.8 to 8.3 min each on 16 vCPUs (Intel Xeon), summing to 21 min.", "Together these used 6.3 vCPU-hours."]}}